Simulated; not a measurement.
{"formula": "Pb5Sb2S8", "space_group": "P-3m1", "property": "relaxed structure and formation energy", "method": {"name": "r²SCAN+rVV10", "program": "dft", "known_error": "On layered crystals in our tests, it missed measured formation enthalpies by 0.08 eV per atom and volumes by 1.9% on average. Its competing phases and elements may have used any of our builds. Put on one zero, their energies agreed within 0.13 meV per atom in nine of ten, but about one magnetic run in fifty ended in another state."}, "notes": ["The values with spin–orbit coupling rest on a further run, with no atom moved. All the others leave it out. In our tests on four compounds of Pb, formation energies lay 0.12 eV per atom below measured enthalpies on average without the coupling, and 0.03 below with it.", "The hull is built from a list of measured and predicted phases of these elements, in the same method. Most of those were relaxed by a learned potential and then loosely by DFT, which in a few left the potential's cell as it was.", "Without spin–orbit coupling, which lowers free atoms of Tl, Pb, Bi and Po, the cohesive energy is too high.", "A label such as Pb1 counts that element's sites, in the structure's order.", "The formation energy is relative to fcc Pb, rhombohedral Sb and orthorhombic S₈.", "Our list of phases has no other structure of this formula, so none was compared.", "Its two gaps alone don't show whether spin–orbit coupling has inverted the bands.", "Without spin–orbit coupling, the gap in r²SCAN+rVV10 of a compound of Pb, Bi or Po can be far wider than the real one, as it is in PbTe and Bi₂Te₃.", "With spin–orbit coupling a gap in r²SCAN+rVV10 is usually too narrow, unless the bands are inverted, so it needn't be nearer the real one than the gap without."], "caution": "Some of these results are doubtful; see the notes after them.", "values": {"formation_energy_eV_per_atom": -0.513, "energy_above_hull_meV_per_atom": 51, "cohesive_energy_eV_per_atom": 3.56, "band_gap_eV": 0.61, "gap_is_direct": true, "least_direct_gap_eV": 0.61, "density_g_per_cm3": 6.67, "volume_Å3_per_atom": 25.5, "magnetic_order": "none", "formation_energy_with_spin_orbit_eV_per_atom": -0.431, "band_gap_with_spin_orbit_eV": 0.42, "least_direct_gap_with_spin_orbit_eV": 0.42, "dimensions_of_bonding": 2, "is_polar": false, "nearest_neighbours_Å": {"Sb–S": 2.69, "Pb–S": 2.94}, "neighbours": {"Pb1, Pb2 and Pb3": "6 S at 2.94 to 2.96 Å [PbS₆ octahedron]", "Sb": "6 S (3 at 2.69 and 3 at 2.94 Å) [SbS₆ octahedron, angles 86 to 99°]", "S1 and S4": "6 Pb at 2.95 to 2.96 Å", "S2": "3 Sb at 2.94 Å and 3 Pb at 2.94 Å", "S3": "3 Sb at 2.69 Å"}, "lowest_mixture_of_other_formulas": [{"formula": "Pb5Sb4S11", "space_group": "P2_1/c", "share_of_atoms": 0.667, "formation_energy_eV_per_atom": -0.51, "structure_is_from": "the Materials Project"}, {"formula": "PbS", "space_group": "Fm-3m", "share_of_atoms": 0.333, "formation_energy_eV_per_atom": -0.671, "structure_is_from": "the Materials Project"}], "energy_above_that_mixture_meV_per_atom": 51}, "measured": ["Measured on Pb5Sb2S8 (geocronite, P21/m): density 6.4 g/cm³."], "structure": {"cell": {"a": 4.083, "c": 26.492}, "sites": [["Pb", "1a", 0, 0, 0], ["Pb", "2d", "1/3", "2/3", 0.1336], ["Pb", "2d", "1/3", "2/3", 0.7324], ["Sb", "2c", 0, 0, 0.3999], ["S", "2c", 0, 0, 0.2003], ["S", "2d", "1/3", "2/3", 0.3338], ["S", "2d", "1/3", "2/3", 0.551], ["S", "2d", "1/3", "2/3", 0.9333]], "relaxed_in": "r²SCAN+rVV10", "before_relaxation": {"source": "a calculated one, made by putting other elements into a structure from the Materials Project or the Crystallography Open Database and relaxing it with the learned potential PET-OMat", "space_group": "P-3m1", "cell": {"a": 4.127, "c": 27.201}, "sites": [["Pb", "1a", 0, 0, 0], ["Pb", "2d", "1/3", "2/3", 0.1313], ["Pb", "2d", "1/3", "2/3", 0.7375], ["Sb", "2c", 0, 0, 0.3913], ["S", "2c", 0, 0, 0.1963], ["S", "2d", "1/3", "2/3", 0.3269], ["S", "2d", "1/3", "2/3", 0.561], ["S", "2d", "1/3", "2/3", 0.9346]]}}, "notes_on_the_results": {"notes": ["DFT reaches this structure both by itself and after a learned potential has taken the relaxation's first steps. No distortion of lower symmetry was looked for, except any that an order of spins or orbitals brings, so the crystal may be unstable against one.", "With a gap as narrow as this crystal's, r²SCAN+rVV10 can put the wrong valley lowest, as it does in Ge.", "Through their 6 S, Pb1 and Pb2 each share edges with 12 Pb, and corners with 6 Pb (Pb–S–Pb 180°). Through its 6 S, Pb3 shares edges with 9 Pb and 3 Sb, and corners with 3 Pb (Pb–S–Pb 180°) and 3 Sb. Through its 6 S, Sb shares edges with 3 Pb and 6 Sb, and corners with 3 Pb.", "The strongest bonds, judged by their lengths, form layers, and the shortest contact between those is S–S at 3.59 Å.", "No moments survive from a start with parallel spins.", "The band gap is direct, at Γ. The valence bands are as high at A, to within 0.01 eV."]}, "run_times": {"relaxation_and_ground_state": ["The learned potential PET-MAD, first guess at the structure, which DFT may not use (15 atoms): 19 s on 4 vCPUs (Intel Xeon).", "r²SCAN+rVV10 single point, 3 runs (15 atoms, 36 k-points): from 5 s to 10 s (spin-polarised) on 4 vCPUs (Intel Xeon 6975P-C), summing to 23 s.", "r²SCAN+rVV10 relaxation, 2 runs (15 atoms): 8 s (144 k-points, 4 steps) and 10 s (98 k-points, 6 steps) on 16 vCPUs (AMD EPYC).", "r²SCAN+rVV10 relaxation (15 atoms, 36 k-points, 6 steps): 15 s on 4 vCPUs (Intel Xeon 6975P-C).", "r²SCAN+rVV10 single point with band energies (15 atoms, 144 k-points, bands at 52 k-points): 7 s on 16 vCPUs (AMD EPYC).", "r²SCAN+rVV10 single point with band energies (15 atoms, 144 k-points, bands at 9 k-points): 10 s on 4 vCPUs (AMD EPYC).", "r²SCAN+rVV10+SOC single point with band energies, 2 runs (15 atoms, 36 k-points): 13 s (bands at 8 k-points) and 14 s (with a search for the band edges over many further k-points) on 16 vCPUs (AMD EPYC).", "Together these used 18 vCPU-minutes."]}}